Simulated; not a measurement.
{"formula": "Cu2FeAl", "space_group": "P4/mmm", "property": "orbital make-up of the electronic states", "method": {"name": "r²SCAN, with Löwdin's projections of the states", "program": "our DFT code", "known_error": "In our tests on 61 crystals, our DFT code and VASP agreed within 0.05 eV on a centre and 1 point on a share nine times in ten, but another choice of orbitals often changes a share by 10 to 60% of itself, and typically moves a centre by 0.1 eV, or by 0.3 for an early metal's d and 0.7 for a metal's p."}, "notes": ["Our DFT code projects the states on free atoms' orbitals, made orthogonal by Löwdin's method, and our own script averages over energy, so counts and shares are approximate.", "A shell's centre is the mean energy of the middle 80% of its filled states, over all its element's atoms, and its marks are the means around their 10% and 90% points. Its count includes its share of the bonds, so a formally empty shell has one too.", "Energies are from the Fermi level, and states are counted down to −12 eV, or −17 for Al 3p. A shell may have gaps between its marks, so its centre is a mean and needn't be a level. Weight in a distant band can pull a mark far out, and the centre too.", "Densities of states are of both spins, and are converged to about 5%, except beside narrow peaks and in dips. Those at the Fermi level are averaged over about 0.1 eV, so beside a steep edge they take in its tail.", "The rest of the states lies in shells that aren't named, such as most elements' outer s, or in no orbital, as between the atoms. Most metals' empty p shells aren't projected on, so their neighbours' counts and shares take in part of that weight.", "The remaining notes are on the crystal's structure and ground state.", "r²SCAN puts the magnetic metals Cr, Fe and Co too low in energy beside many of their compounds, so one that has been made can seem unstable, most of all where that element is among its competing phases.", "r²SCAN can give a metal moments that are too large, or that the real one lacks, and can choose the wrong order."], "values": {"filled_shells": {"Cu 3d": {"electrons_per_atom": 9.7, "centre_eV": -3.52, "lower_mark_eV": -4.8, "upper_mark_eV": -2.2}, "Fe 3d": {"electrons_per_atom": 6.9, "centre_eV": -2.54, "lower_mark_eV": -4.7, "upper_mark_eV": -0.6}, "Al 3p": {"electrons_per_atom": 2.6, "centre_eV": -4.08, "lower_mark_eV": -7.5, "upper_mark_eV": -0.9}}, "states_at_the_fermi_level_per_eV_per_atom": 0.48, "mean_states_per_eV_per_atom_in_ranges_from_the_fermi_level": {"−1.5 to 0 eV": 0.6, "−0.3 to 0 eV": 0.47, "0 to 0.3 eV": 0.4, "0 to 1.5 eV": 0.47}, "shares_at_the_fermi_level_percent": {"Fe 3d": 64, "Cu 3d": 12, "Al 3p": 10, "the rest": 13}, "states_at_the_fermi_level_per_eV_per_atom_of_its_element": {"Cu 3d": 0.12, "Fe 3d": 1.24, "Al 3p": 0.2}}, "structure": {"cell": {"a": 3.623, "c": 3.684}, "sites": [["Cu", "2e", 0, 0.5, 0.5], ["Fe", "1a", 0, 0, 0], ["Al", "1c", 0.5, 0.5, 0]], "relaxed_in": "r²SCAN", "starting_structure": "a calculated one from the Alexandria database"}, "ground_state": {"method": "r²SCAN", "program": "our DFT code", "energy_above_hull_meV_per_atom": 86, "magnetic_order": "antiferromagnetic"}, "notes_on_the_results": {"notes": ["Within 1.5 eV of the Fermi level the density of states, per eV and atom and averaged over about 0.1 eV, is highest (0.90) at −0.90 eV. Within 1.5 eV of the Fermi level it is lowest (0.23) at +0.40 eV."]}, "run_times": {"this_property": ["Our DFT code, r²SCAN single point with density of states (8 atoms, 500 k-points, 2,916-point k-mesh for the density of states, spin-polarised): 14 s on 16 vCPUs (AMD EPYC)."]}}